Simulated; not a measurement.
{"formula": "Cs4MnBr6", "space_group": "R-3c", "property": "magnetic ground state among collinear orders", "method": {"name": "r²SCAN+U+rVV10 (U = 1.7 eV on Mn)", "program": "dft", "known_error": "On oxides and halides with a U in our tests, it told rightly whether a magnet has a net moment or is an antiferromagnet in 158 of 184, missed measured ordered moments by 0.3 μB on average, and gave an order to 10 of 11 that really have none. Its competing phases and elements may have used any of our builds. Put on one zero, their energies agreed within 0.13 meV per atom in nine of ten, but about one magnetic run in fifty ended in another state."}, "notes": ["The moments are spins alone, and a site's is that within a sphere whose radius is about 0.4 of its atom's shortest bond.", "In our tests on five chlorides and bromides, the gap in r²SCAN with a U was up to 1.5 eV too narrow."], "caution": "Some of these results are doubtful; see the notes after them.", "structure": {"cell": {"a": 13.271, "c": 17.061}, "sites": [["Cs", "6a", 0, 0, 0.25], ["Cs", "18e", 0.3659, 0, 0.25], ["Mn", "6b", 0, 0, 0], ["Br", "36f", 0.0213, 0.1789, 0.4073]], "relaxed_in": "r²SCAN+U+rVV10 (U = 1.7 eV on Mn)", "starting_structure": "a guess, made by putting other elements into another crystal's structure, and relaxing or resizing it with learned potentials"}, "values": {"magnetic_order": "antiferromagnetic", "kind_of_order_is_decided_in_this_method": false, "net_moment_μB_per_formula_unit": 0.0, "site_moments_μB": {"Mn": [4.6, -4.6]}, "list_of_orders": [{"order": "spins opposed in 2/3 of the Mn–Mn pairs at 8.17 Å", "energy_meV_per_magnetic_atom": -0.2}, {"order": "spins opposed in 1/3 of the Mn–Mn pairs at 8.17 Å", "energy_meV_per_magnetic_atom": -0.2}, {"order": "the ground state's order (spins opposed in all of the Mn–Mn pairs at 8.17 Å)", "energy_meV_per_magnetic_atom": -0.2}, {"order": "spins opposed in half of the Mn–Mn pairs at 8.17 Å", "energy_meV_per_magnetic_atom": -0.2}, {"order": "parallel spins", "energy_meV_per_magnetic_atom": 0}]}, "ground_state": {"method": "r²SCAN+U+rVV10", "program": "dft", "energy_above_hull_meV_per_atom": 21}, "notes_on_the_results": {"notes": ["By their coarse meshes of k-points, the list's energies can be several meV off.", "The magnetic order is undecided, since the lowest states are too close to rank with confidence. One of them has a net moment of 5.0 μB per formula unit, and the values are for another. Spins are opposed in all of the Mn–Mn pairs at 8.17 Å and in all at 8.53 Å. The spins form alternating (101) layers, 4.8 Å apart. With its spins parallel, the net moment is 5.00 μB per formula unit, which counts the spin outside the spheres too. The spins lie 8.2 Å or more apart and hardly couple, so they would be paramagnetic at all but the lowest temperatures.", "This is the lowest state found from five collinear starts. The list's distances and energies, per Mn, are from rougher runs with fewer k-points, on the structure relaxed from parallel spins. With the full k-points, and relaxed only where that promised a gain, this state lies 0.2 meV per Mn below parallel spins. Relaxing this order promised next to no gain, so its structure is the one to which the parallel start relaxed. The order that is lowest in the list has no final run to set against this one, so the pattern of the opposed spins is in doubt. The gap depends on the order: in r²SCAN+U+rVV10 and on the same k-points, another state, with a net moment of 5.0 μB per formula unit, has a gap that is 0.17 eV narrower."]}}